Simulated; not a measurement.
{"formula": "BaGe2", "space_group": "Pnma", "property": "point defect", "of": {"defect": "Ge vacancy", "site": ["Ge", "4c", 0.422, 0.25, 0.5908]}, "method": {"name": "HSE06 supercell at one k-point, with the atoms held where r²SCAN left them after a search in PBEsol, and corrected for its size", "program": "VASP 6.6.1, with our DFT code for the band gap and the permittivities, and pydefect 0.10.1 for the correction", "known_error": "This sort of defect wasn't checked systematically, but donors' levels deeper than 0.1 eV were 0.3 eV from measured ones on average, and anion vacancies' 0.5 eV."}, "notes": ["Each charge's spin was chosen at a k-point that splits degenerate levels, and in PBEsol unless another came close there, so a higher one may be the true one."], "caution": "Some of these results are doubtful; see the notes after them.", "structure": {"cell": {"a": 9.181, "b": 6.844, "c": 11.704}, "sites": [["Ba", "4c", 0.0137, 0.25, 0.1918], ["Ba", "4c", 0.3457, 0.25, 0.9057], ["Ge", "4c", 0.1955, 0.25, 0.4608], ["Ge", "4c", 0.422, 0.25, 0.5908], ["Ge", "8d", 0.1933, 0.0647, 0.6482]], "relaxed_in": "r²SCAN", "starting_structure": "a calculated one from the Materials Project"}, "values": {"host_band_gap_eV": 0.99, "stable_charges": [2, 1, 0, -1], "transition_levels": [{"charges": "+2/+1", "above_valence_band_eV": 0.12, "below_conduction_band_eV": 0.87}, {"charges": "+1/0", "above_valence_band_eV": 0.41, "below_conduction_band_eV": 0.58}, {"charges": "0/-1", "above_valence_band_eV": 0.88, "below_conduction_band_eV": 0.11}]}, "ground_state": {"method": "r²SCAN", "program": "our DFT code", "energy_above_hull_meV_per_atom": 0, "magnetic_order": "none"}, "notes_on_the_results": {"notes": ["Charges from +2 to −2 were calculated, in a supercell of 48 atoms whose images lie 11.5 Å apart. There, at one mean-value k-point, away from Γ, VASP relaxed 14 defect structures with PBEsol, and then, with r²SCAN, the best at each charge that the defect held. A relaxation stops, often at its first step in the second functional, once it is predicted to gain under 4 meV more in the first or 8 meV in the second, and that gain is counted. One that runs out of steps may have up to 50 meV left. The size correction (after Kumagai and Oba) uses a static permittivity of 18.2 to 19.6 by axis. Of three sites it is on the one that is lowest at a charge of 0, by 0.21 and 0.52 eV in PBEsol. Its other charges were started only there, and on another site its levels may differ.", "VASP then ran HSE06 on five of the defect's structures and on the perfect cell, with the atoms held. Those are the states that were stable in r²SCAN or might become so, and the hybrid hasn't tested any other charge. The valence-band top is the perfect cell's highest level, moved by r²SCAN's step from its k-point to the true top, and the gap of 1.0 eV is HSE06's by our DFT code.", "As the Fermi level rises through the gap, the defect's charge goes from +2 to +1, then 0, then −1. (+2/+1) lies 0.12 eV above the valence-band top and 0.87 eV below the conduction-band bottom. (+1/0) lies 0.41 eV above the valence-band top and 0.58 eV below the conduction-band bottom. (0/−1) lies 0.88 eV above the valence-band top and 0.11 eV below the conduction-band bottom.", "Counting from the valence-band top, the study from r²SCAN's energies, in the same gap, has (+2/+1) at 0.06 eV; (+1/0) at 0.36 eV.", "At a charge of 0, with two unpaired electrons and 57% of the atoms' spin on three Ge, its 3 nearest Ge (at first 2.54 to 2.58 Å away) move by up to 0.1 Å outwards and 0.2 Å inwards. At a charge of −1, with one unpaired electron and 52% of the atoms' spin on two Ge, its 3 nearest Ge (at first 2.54 to 2.58 Å away) move by up to 0.2 Å outwards and 0.2 Å inwards. At a charge of +1, with one unpaired electron and 58% of the atoms' spin on three Ge, its 3 nearest Ge (at first 2.54 to 2.58 Å away) move by up to 0.2 Å outwards and 0.3 Å inwards. At a charge of +2, its 3 nearest Ge (at first 2.54 to 2.58 Å away) move by up to 0.2 Å outwards and 0.2 Å inwards.", "That near the valence-band top, and at so high a charge, (+2/+1) may not lie in the gap at all, given the error of the correction for the cell's size.", "The level (0/−1) lies so near the conduction-band bottom that the charge −1 may not be stable.", "The remaining notes are on the crystal's structure and ground state.", "At its size, the gap in r²SCAN is typically 20 to 40% too narrow, by our tests, and can be under half the real one."]}, "run_times": {"this_property": ["Our DFT code, r²SCAN single point (24 atoms, 18 k-points): 90 s on 4 vCPUs (AMD EPYC 7R43).", "Our DFT code, HSE06 single point with band energies (24 atoms, 18 k-points, bands at 3 k-points): 4.5 min on 32 vCPUs (AMD EPYC).", "Our DFT code, r²SCAN single point with band energies (24 atoms, 32 k-points, bands at 4 k-points): 45 s on 4 vCPUs (Intel Xeon 6975P-C).", "Our DFT code, r²SCAN DFPT Γ-point phonons, permittivity and Born charges with their ground state (24 atoms, 36 k-points, further k-points of its own for the field's response): 10 min on 16 vCPUs (AMD EPYC).", "pydefect, finite-size charge corrections, 17 runs: 2 to 3 s each on 4 vCPUs (AMD EPYC), summing to 36 s.", "Its runs, timed or not, include those on the perfect crystal, and the semilocal search for the defect's structures."]}}